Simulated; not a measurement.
{"formula": "YAl3(BO3)4", "space_group": "R32", "property": "the elastic constants, and the bulk, shear and Young's moduli, in HSE06+D3", "method": {"name": "small strains in HSE06, starting from the crystal as relaxed in HSE06+D3", "program": "dft", "run_in": "HSE06+D3", "as_run": ["The DFT code strained the relaxed crystal in HSE06+D3. Its stresses are corrected for a coarse k-mesh by runs of r²SCAN+rVV10."], "by_quantity": ["bulk modulus: HSE06+D3, Hill's mean"], "in_general": "The crystal is relaxed in HSE06, with D3 dispersion if its ground state is in HSE06+D3 or has layers, chains or molecules, and strained slightly along each independent direction, in its magnetic order. Each cell's atoms are relaxed on a coarse k-mesh, and r²SCAN's change of stress on a fine one corrects for that, except in magnetic, correlated or nearly gapless insulators. The moduli are Hill's means at 0 K. The DFT code relaxes the crystal and each strained cell's atoms, and gives the stresses. Our own scripts combine them and fit the constants."}, "notes": ["The DFT code strained the relaxed crystal in HSE06+D3. Its stresses are corrected for a coarse k-mesh by runs of r²SCAN+rVV10."], "values": {"bulk_modulus_in_HSE06+D3_in_GPa": 213, "shear_modulus_in_HSE06+D3_in_GPa": 93, "Young's_modulus_in_HSE06+D3_in_GPa": 243}, "structure": {"cell": {"a": 9.237, "c": 7.17}, "sites": [["Y", "3a", 0, 0, 0], ["Al", "9d", 0.4441, 0, 0], ["B", "3b", 0, 0, 0.5], ["B", "9e", 0.5572, 0, 0.5], ["O", "9e", 0.1488, 0, 0.5], ["O", "9e", 0.4088, 0, 0.5], ["O", "18f", 0.0334, 0.8164, 0.1875]], "relaxed_in": "HSE06+D3", "starting_structure": "a calculated one from the Materials Project"}, "notes_on_the_results": {"notes": ["Elastic constants in GPa (atoms relaxed under strains of about 1%, x along a and y in the plane of a and b): C₁₁ = 432, C₁₂ = 223, C₁₃ = 104, C₃₃ = 283, C₄₄ = 77.3, C₁₄ = 27.8.", "A polycrystal, by Hill's mean: bulk modulus 213 GPa, shear modulus 92.7 GPa, Young's modulus 243 GPa, Poisson's ratio 0.31.", "Held at the hybrid's lattice and not its own, and with its atoms relaxed, r²SCAN+rVV10 gives a bulk modulus of 219 GPa and a shear modulus of 91.9 GPa."]}, "run_times": {"this_calculation": ["r²SCAN+rVV10 relaxation in a fixed cell for the elastic constants, 5 runs (20 atoms, 100 k-points): from 12 s (4 steps) to 90 s (6 steps) on 16 vCPUs, summing to 4.4 min.", "HSE06+D3 relaxation in a fixed cell for the elastic constants, 4 runs (20 atoms, 3×3×3 k-mesh, 4 steps): 64 to 98 s each on 16 vCPUs (AMD EPYC), summing to 5.8 min.", "r²SCAN+rVV10 single point for the elastic constants, 8 runs (20 atoms): from 15 s (3×3×3 k-mesh) to 21 s (100 k-points) on 4 vCPUs (AMD EPYC), summing to 2.5 min.", "Together these used 2.9 vCPU-hours."]}}